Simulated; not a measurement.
{"formula": "BiInO3", "space_group": "Pnma", "property": "Seebeck coefficient against doping and temperature", "of": {"carriers": "electrons"}, "method": {"name": "Boltzmann equation at a constant relaxation time, on HSE06's bands with spin–orbit coupling, as our own script fitted them to its levels and r²SCAN's", "program": "The DFT code and BoltzTraP2 26.3.1", "known_error": "In our only tests with gaps over 1 eV in r²SCAN, on three oxides and TiCoSb, whose gaps reach 2.2 eV, it fell short of all 14 measured coefficients, typically by a third. Our checks add no k-points between the lines that a note describes, so a value can occasionally be off by several times what they show, above all where many bands cross near an edge, as in a supercell."}, "notes": ["Each mass is that of one parabolic band with as many electrons and the same conductivity or Seebeck coefficient.", "The values without an axis are for grains of all orientations side by side.", "While one sign of carrier conducts, the coefficient depends on how the relaxation time changes with energy, and not on its length. The second set of values has scattering in proportion to the density of states, which in doped crystals missed measurements by more, nearly always falling short, and sometimes had the wrong sign.", "The highest power factor is sought among the dopings of 10¹⁷ to 10²¹ per cm³ that give the coefficient the carriers' own sign, and leave the Fermi level within 0.5 eV of the gap.", "Doping only moves the Fermi level in the static crystal's bands, which is crude at 10²¹ per cm³. Phonon drag and polarons are left out, and whether the crystal can be so doped or so heated isn't calculated.", "The remaining notes are on the crystal's structure and ground state.", "A real form can lie above another if it is made at high pressure or temperature. DFT can also misrank two forms, as r²SCAN puts rutile above anatase, and hcp Co above bcc.", "With spin–orbit coupling a gap in r²SCAN is usually too narrow, so it needn't be nearer the real one than the gap without."], "structure": {"cell": {"a": 6.038, "b": 8.125, "c": 5.6}, "sites": [["Bi", "4c", 0.0409, 0.25, 0.4881], ["In", "4a", 0, 0, 0], ["O", "4c", 0.4548, 0.25, 0.6327], ["O", "8d", 0.1842, 0.5576, 0.6701]], "relaxed_in": "r²SCAN", "starting_structure": "a calculated one from the Materials Project"}, "values": {"net_doping_per_cm3": [1e+18, 1e+19, 1e+20, 1e+21], "seebeck_coefficient_microvolt_per_K": {"300 K": [-543, -348, -178, -73], "600 K": [-673, -476, -285, -121], "900 K": [-731, -532, -336, -151]}, "seebeck_coefficient_with_scattering_by_density_of_states_microvolt_per_K": {"300 K": [-465, -269, -90, -20], "600 K": [-573, -376, -186, -54], "900 K": [-644, -446, -252, -88]}, "seebeck_coefficient_by_axis_microvolt_per_K": {"a": {"300 K": [-527, -332, -161, -74], "600 K": [-663, -466, -277, -127], "900 K": [-731, -533, -338, -159]}, "b": {"300 K": [-548, -353, -181, -77], "600 K": [-678, -480, -289, -126], "900 K": [-734, -536, -340, -154]}, "c": {"300 K": [-560, -365, -197, -69], "600 K": [-680, -482, -289, -110], "900 K": [-727, -528, -331, -140]}}, "conductivity_over_relaxation_time_1e18_per_ohm_m_s": {"300 K": [0.032, 0.31, 2.9, 20], "600 K": [0.023, 0.23, 2.2, 17], "900 K": [0.018, 0.18, 1.7, 15]}, "conductivity_over_relaxation_time_by_axis_1e18_per_ohm_m_s": {"a": {"300 K": [0.038, 0.37, 3.2, 19], "600 K": [0.025, 0.24, 2.3, 17], "900 K": [0.018, 0.18, 1.8, 15]}, "b": {"300 K": [0.03, 0.3, 2.8, 20], "600 K": [0.023, 0.23, 2.2, 18], "900 K": [0.018, 0.18, 1.8, 15]}, "c": {"300 K": [0.027, 0.27, 2.6, 22], "600 K": [0.022, 0.22, 2.1, 17], "900 K": [0.017, 0.17, 1.7, 14]}}, "fermi_level_above_the_conduction_band_bottom_eV": {"300 K": [-0.1, -0.03, 0.04, 0.16], "600 K": [-0.27, -0.15, -0.02, 0.14], "900 K": [-0.47, -0.29, -0.11, 0.1]}, "conductivity_mass_in_electron_masses": {"300 K": [0.89, 0.9, 0.98, 1.4], "600 K": [1.2, 1.2, 1.3, 1.6], "900 K": [1.6, 1.6, 1.6, 1.9]}, "seebeck_mass_in_electron_masses": {"300 K": [1.5, 1.5, 1.7, 2.5], "600 K": [2.0, 2.0, 2.1, 2.3], "900 K": [2.1, 2.1, 2.1, 2.1]}, "highest_power_factor_over_relaxation_time_1e10_W_per_m_K2_s": {"300 K": 13, "600 K": 27, "900 K": 34}, "doping_at_that_power_factor_per_cm3": {"300 K": 5e+20, "600 K": 6e+20, "900 K": 7e+20}, "seebeck_coefficient_at_that_power_factor_microvolt_per_K": {"300 K": -104, "600 K": -157, "900 K": -178}, "gap_of_these_bands_eV": 3.38}, "ground_state": {"method": "r²SCAN", "program": "dft", "energy_above_hull_meV_per_atom": 36, "magnetic_order": "none"}, "notes_on_the_results": {"notes": ["The bands are r²SCAN's, corrected by a fit to HSE06's own levels at 38 k-points. Near the edges the fit misses a point that is left out of it by about 2 meV, on average.", "The bands have a gap of 3.38 eV.", "Within 0.3 eV of their bottom, the conduction bands have minima at a point near k = (0.25, 0, 0) (2 valleys), at a point near k = (0, 0.4, 0.29) (2 valleys, 0.10 eV higher) and at the zone-boundary point k = (0, 0.5, 0.5) (one valley, 0.22 eV higher). Here k is in the reciprocal axes of the conventional cell. Valleys with a barrier of under 15 meV between them count as one. Where two bands cross, the interpolation can make the crossing look like a valley.", "The sums count the calculated bands' states within 1.2 eV of the band edges, with BoltzTraP2's limit on the Fermi function's argument (fd._FD_XMAX) set to 60. For the second set, our script finds the mean squared velocity at each energy in bins of 0.005 meV, on up to eight randomly shifted k-meshes.", "BoltzTraP2 interpolated the bands from 436 k-points that symmetry leaves distinct, and misses further points near the edges by about 2 meV. The crystal's lattice planes lie up to 8.1 Å apart, so each k-point near a band edge was put on a line of 16 across the zone, at right angles to those planes. As a check, the sums were repeated with lines of half as many, and with a Fourier series that is smoother from one line to the next, each time with other random shifts. That changes the given tables of Seebeck coefficients and conductivities by 2% or less, with a coefficient's size taken as at least 86 μV/K and at most 500.", "The remaining notes are on the crystal's structure and ground state.", "Another structure of this formula, one from the Materials Project in space group Pna2_1, lies 8 meV per atom below the crystal.", "Without spin–orbit coupling, a wide gap in r²SCAN of an oxide of Bi is typically within about 10% of the measured edge of absorption."]}, "run_times": {"this_property": ["r²SCAN+SOC single point with band energies, 11 runs (20 atoms, 36 k-points): from 14 s (bands at 8 k-points) to 89 s (bands at 68 k-points) on 16 vCPUs, summing to 8.3 min.", "Gaussian-process model of a hybrid's correction to the bands, 3 runs: 2 s each on 4 vCPUs (AMD EPYC), summing to 6 s.", "HSE06+SOC single point with band energies, 4 runs (20 atoms, 18 k-points, light settings): from 79 s (bands at 6 k-points) to 1.9 min (bands at 9 k-points) on 32 vCPUs (AMD EPYC), summing to 6.6 min.", "BoltzTraP2, band interpolation and Boltzmann transport, 3 runs (20 atoms, 9 bands): from 8 s (268 irreducible k-points) to 12 s (436 irreducible k-points) on 4 vCPUs (AMD EPYC), summing to 32 s.", "BoltzTraP2, band interpolation and search for valleys (20 atoms, 9 bands, 170 irreducible k-points): 2 s on 4 vCPUs (AMD EPYC).", "Together these used 5.8 vCPU-hours."]}}